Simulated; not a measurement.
{"property": "core-level binding energies and their shifts (XPS)", "surface": "W(110), with half a layer of O in threefold hollows (2×1)", "species": "What this step leaves on the surface.", "step": "Dissociative adsorption, on W(110), with half a layer of O in threefold hollows (2×1): N₂H₄ dissociates at a bond to H", "equation": "N₂H₄ → NHNH₂* + H*", "notation": "A star marks what is bound to the surface.", "molecules": ["N₂H₄, hydrazine"], "structure_from": "r²SCAN+rVV10 in our DFT code relaxed it, after a search with a learned potential. In that functional the step's energy is -2.90 eV, where a negative one is downhill. That doesn't show that the step occurs, and the product may have lower forms.", "series": ["Core levels after a step on several surfaces: N₂H₄ dissociates at a bond to H, changing the surface", "Core levels after a step on W(110), with half a layer of O in threefold hollows (2×1): HY dissociates at a bond to H, changing the molecule HY"], "slab": "The slab was cut from the bulk crystal, with 4 atomic layers. The lowest 2 are held at the bulk's places. Here its cell has 64 W, 8 O, 2 N and 4 H in all, on 1.13 nm², which makes 0.88 of the added species per nm².", "definition": "A binding energy is the energy that takes one electron out of that atom's core shell, with the other electrons relaxed and the nuclei held, as in the main line of an X-ray photoelectron spectrum (XPS). It counts from the Fermi level. For a shift from a gas, the clean face's work function is added. A shift is this line less the other, so that a positive one is a higher binding energy. Its initial-state part is the change in the depth of the shell's Kohn–Sham level without a hole, and its final-state part is the rest, which is negative where the hole is better screened. Satellites, multiplets and vibrations are left out.", "method": "Plane-wave PAW DFT in VASP 6.6.1, in r²SCAN, RPBE and PBEsol, all on that one structure, with a cutoff of 450 eV, real-space projectors, Gaussian smearing of 0.15 eV, a Γ-centred 3×3 mesh, and the Coulomb kernel cut off across the vacuum. The PAW files are W_sv_GW, O, N_GW and H. Each energy is the difference of two self-consistent total energies, with and without the hole (ΔSCF). The hole is spherical and has no spin, and the rest of the core is frozen. The runs have no spin. The electron goes to the Fermi level. Our own classical correction, for a charge and its mirror image with the calculated dipole, takes out the repulsion of the hole's periodic images. Charges are Bader's, from critic2, and count the hole's own. They're only a rough guide to a shift, since a hole makes its atom's basin swell, and the border between two atoms of one element moves easily. So a species' gain of Bader electrons overstates what the hole draws from the slab, most of all where its atom is bonded to the surface. A bond here is a distance within about 0.4 Å of the sum of two covalent radii.", "scale": "The calculation gives only differences, so each functional is made to match one measured line of each element, which no shift depends on: N 1s at 405.52 eV in NH3 gas (as given by Jana and Herbert, 2023); W 4f7/2 at 31.4 eV from the Fermi level in tungsten (as given by the X-Ray Data Booklet).", "known_errors": "Our lab check was on faces of metals, clean and with atoms or small molecules. r²SCAN missed 19 measured shifts of the substrate's own top atoms by 0.07 eV on average, or 20% of their mean size (RPBE by 0.06 eV and PBEsol by 0.06 eV), and by 0.1 at most, and had the right sign in 15 of the 15 of 0.2 eV or more. It missed 34 binding energies by 0.20 eV on average, or 0.05% (RPBE by 0.26 eV and PBEsol by 0.27 eV), and by 0.7 at most. In a change of those from one species or surface to another it missed by 0.29 eV, or 23% of the changes' mean size. That met our own marks. It had no case like this one, with such a species on this sort of substrate, so these values' errors may be larger. On the molecules by which we chose the PAW files, r²SCAN's shifts differed on average from those of all-electron PySCF, whose whole core relaxes, by 0.04 eV for N (1%; 8 molecules; 0.02 eV in the final-state part alone) and 0.07 eV for W (1%; 4 molecules; 0.03 eV in the final-state part alone). In tests on Al, Cu or Ru, a line moved by 0.02 eV on average and 0.07 at most with the holes twice as far apart, at the same coverage (6 holes, in PBEsol); by 0.01 eV on average and 0.02 at most with a finer k-mesh (6 holes, in PBEsol); by 0.04 eV on average and 0.14 at most with a cutoff of 600 eV and exact projectors (6 holes, in r²SCAN). At the top of a tall species the holes' distance moved one by 0.11 eV. No thicker slab of a metal was tested. No shift of a surface species from a free molecule was checked against measurements, and such a one also has the error of the face's vacuum level. The lines are for this coverage, and include the field of the species in the other cells. In three PBEsol tests outside metals, a quarter of the coverage moved a line by 0.14 to 0.37 eV, or 14 to 27% of the species' change to the vacuum level. A line also depends on its structure: bonds 0.02 Å shorter moved one molecule's Hf 4f by 0.22 eV.", "substrate": {"about": "Its own lines are of a hole in a supercell of 64 atoms of the bulk crystal, at the slab's calculated lattice. The scales' crystals have lattices of their own, so even a pure metal's line can differ a little from the one that sets its scale.", "binding_energy_eV": {"W 4f7/2": {"r²SCAN": 31.39, "RPBE": 31.39, "PBEsol": 31.39}}, "clean_face's_work_function_eV": {"r²SCAN": 5.08, "RPBE": 4.87, "PBEsol": 5.15}, "work_function_with_the_species_in_r²SCAN_eV": 4.29}, "lines": [{"line": "N 1s", "atom": "N1", "which_is": "N in H3N2, bonded to H and N, and to 2 W of the surface", "atoms_like_it_with_itself": 1, "bond_lengths_ang": {"H": [1.02], "N": [1.44], "surface W": [2.12, 2.17]}, "height_over_the_clean_face's_outermost_heavy_atom_ang": 0.5, "binding_energy_eV": {"r²SCAN": 399.5, "RPBE": 399.55, "PBEsol": 399.67}, "shifts": [{"from": "free N2H4's N bonded to 2 H and N", "eV": {"r²SCAN": -1.37, "RPBE": -1.51, "PBEsol": -1.18}, "initial-state_part_in_r²SCAN_eV": 2.53, "final-state_part_in_r²SCAN_eV": -3.9}], "in_r²SCAN": {"bader_charge_without_and_with_the_hole_e": [-0.88, -0.93], "species'_gain_of_bader_electrons_with_the_hole": 0.56, "correction_for_the_hole's_images_already_included_eV": -0.01}}, {"line": "N 1s", "atom": "N2", "which_is": "N in H3N2, bonded to 2 H and N, and to W of the surface", "atoms_like_it_with_itself": 1, "bond_lengths_ang": {"H": [1.02, 1.02], "N": [1.44], "surface W": [2.28]}, "height_over_the_clean_face's_outermost_heavy_atom_ang": 0.9, "binding_energy_eV": {"r²SCAN": 400.8, "RPBE": 400.8, "PBEsol": 400.84}, "shifts": [{"from": "free N2H4's N bonded to 2 H and N", "eV": {"r²SCAN": -0.08, "RPBE": -0.25, "PBEsol": -0.02}, "initial-state_part_in_r²SCAN_eV": 3.37, "final-state_part_in_r²SCAN_eV": -3.45}], "in_r²SCAN": {"bader_charge_without_and_with_the_hole_e": [-0.87, -0.98], "species'_gain_of_bader_electrons_with_the_hole": 0.51, "correction_for_the_hole's_images_already_included_eV": -0.02}}, {"line": "W 4f7/2", "atom": "W3", "which_is": "surface W bonded to O and 10 W, and to N of the species", "atoms_like_it_with_itself": 2, "bond_lengths_ang": {"O": [2.13], "W": "2.63 to 3.26", "species N": [2.28]}, "height_over_the_clean_face's_outermost_heavy_atom_ang": -1.1, "binding_energy_eV": {"r²SCAN": 31.54, "RPBE": 31.52, "PBEsol": 31.52}, "shifts": [{"from": "the substrate's own line", "eV": {"r²SCAN": 0.15, "RPBE": 0.13, "PBEsol": 0.13}, "initial-state_part_in_r²SCAN_eV": 0.34, "final-state_part_in_r²SCAN_eV": -0.19}], "in_r²SCAN": {"bader_charge_without_and_with_the_hole_e": [0.53, -0.02], "correction_for_the_hole's_images_already_included_eV": 0.0}}, {"line": "W 4f7/2", "atom": "W4", "which_is": "surface W bonded to H, O and 10 W", "atoms_like_it_with_itself": 1, "bond_lengths_ang": {"H": [1.85], "O": [2.07], "W": "2.63 to 3.22"}, "height_over_the_clean_face's_outermost_heavy_atom_ang": -1.1, "binding_energy_eV": {"r²SCAN": 31.59, "RPBE": 31.56, "PBEsol": 31.55}, "shifts": [{"from": "the substrate's own line", "eV": {"r²SCAN": 0.19, "RPBE": 0.17, "PBEsol": 0.16}, "initial-state_part_in_r²SCAN_eV": 0.31, "final-state_part_in_r²SCAN_eV": -0.12}], "in_r²SCAN": {"bader_charge_without_and_with_the_hole_e": [0.56, 0.01], "correction_for_the_hole's_images_already_included_eV": 0.0}}, {"line": "W 4f7/2", "atom": "W5", "which_is": "surface W bonded to 2 O and 10 W, and to N of the species", "atoms_like_it_with_itself": 1, "bond_lengths_ang": {"O": [2.05, 2.12], "W": "2.66 to 3.19", "species N": [2.17]}, "height_over_the_clean_face's_outermost_heavy_atom_ang": -1.1, "binding_energy_eV": {"r²SCAN": 31.84, "RPBE": 31.81, "PBEsol": 31.8}, "shifts": [{"from": "the substrate's own line", "eV": {"r²SCAN": 0.44, "RPBE": 0.42, "PBEsol": 0.41}, "initial-state_part_in_r²SCAN_eV": 0.53, "final-state_part_in_r²SCAN_eV": -0.09}], "in_r²SCAN": {"bader_charge_without_and_with_the_hole_e": [0.86, 0.31], "correction_for_the_hole's_images_already_included_eV": 0.0}}, {"line": "W 4f7/2", "atom": "W6", "which_is": "surface W bonded to H, 2 O and 10 W", "atoms_like_it_with_itself": 1, "bond_lengths_ang": {"H": [1.93], "O": [2.04, 2.1], "W": "2.63 to 3.19"}, "height_over_the_clean_face's_outermost_heavy_atom_ang": -1.1, "binding_energy_eV": {"r²SCAN": 31.81, "RPBE": 31.78, "PBEsol": 31.77}, "shifts": [{"from": "the substrate's own line", "eV": {"r²SCAN": 0.42, "RPBE": 0.39, "PBEsol": 0.38}, "initial-state_part_in_r²SCAN_eV": 0.49, "final-state_part_in_r²SCAN_eV": -0.07}], "in_r²SCAN": {"bader_charge_without_and_with_the_hole_e": [0.78, 0.21], "correction_for_the_hole's_images_already_included_eV": 0.0}}], "agreement_of_the_functionals": {"shifts_whose_sign_they_agree_on": 5, "shifts_whose_sign_they_disagree_on": 0, "other_shifts_within_0.1_eV_of_zero_in_one_or_more": 1, "their_mean_span": "0.11 eV, or 26% of the shifts' mean size"}, "clean_face's_top_atoms'_binding_energies_in_r²SCAN_eV": ["W bonded to 2 O and 10 W, 1.1 Å deep: 31.77", "W bonded to O and 10 W, 1.2 Å deep: 31.50", "W bonded to 14 W, 3.4 Å deep: 31.40"], "structure": {"about": "In Å, with z along the outward normal. The atoms with lines are numbered, and the rest of the species and the slab's nearest atoms follow.", "cell_ang": [[10.951, 0.0, 0.0], [-3.65, 10.325, 0.0], [0.0, 0.0, 20.0]], "atoms": ["N1 0.00 0.00 0.00", "N2 0.11 1.37 0.41", "W3 0.29 2.34 -1.65", "W4 2.14 -2.87 -1.65", "W5 -1.39 -0.35 -1.63", "W6 -0.48 -2.96 -1.65", "H 0.00 -0.64 0.80", "H -0.68 1.65 0.99", "H 0.99 1.52 0.91", "H 0.88 -2.65 -0.32", "O -1.89 -2.06 -0.48", "O -2.81 0.61 -0.50", "O 3.62 -2.01 -0.49", "O -0.99 -4.65 -0.51", "W 1.26 -0.31 -1.68", "O 1.86 3.22 -0.50", "O 2.73 0.58 -0.48", "W -2.34 2.23 -1.68", "W -0.58 4.88 -1.71", "W -1.41 -4.21 -3.90", "W 1.33 -4.20 -3.92", "W 0.44 -5.54 -1.67", "W -0.49 0.96 -3.89", "W 3.15 -1.61 -3.88", "W 0.40 -1.62 -3.91", "W 1.34 3.56 -3.89", "W -2.33 -1.63 -3.90", "W -3.30 -2.80 -1.74", "W -4.22 -0.24 -1.72", "W 4.99 -2.93 -1.67", "W 3.17 2.21 -1.68", "W -1.41 3.54 -3.92", "W -2.41 -5.40 -1.73"]}, "run_times": ["the ground state of a slab in VASP, in PBEsol and then RPBE and then r²SCAN (78 atoms): 3,468 s on 16 vCPUs (AMD EPYC).", "a core hole of a slab in VASP, in PBEsol and then RPBE and then r²SCAN, 6 runs (78 atoms): 3,536 to 8,028 s each on 16 vCPUs (AMD EPYC, Intel Xeon)."]}